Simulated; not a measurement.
{"formula": "Cs3PbIn3Br8", "space_group": "R-3m", "property": "orbital make-up of the electronic states", "method": {"name": "r²SCAN+rVV10, with Löwdin's projections of the states", "program": "our DFT code", "known_error": "In our tests on 61 crystals, our DFT code and VASP agreed within 0.05 eV on a centre and 1 point on a share nine times in ten, but another choice of orbitals often changes a share by 10 to 60% of itself, and typically moves a centre by 0.1 eV, or by 0.3 for an early metal's d and 0.7 for a metal's p."}, "notes": ["Our DFT code projects the states on free atoms' orbitals, made orthogonal by Löwdin's method, and our own script averages over energy, so counts and shares are approximate.", "A shell's centre is the mean energy of the middle 80% of its filled states, over all its element's atoms, and its marks are the means around their 10% and 90% points. Its count includes its share of the bonds, so a formally empty shell has one too.", "Energies are from the valence-band top, and states are counted down to −17 eV. A shell may have gaps between its marks, so its centre is a mean and needn't be a level. Weight in a distant band can pull a mark far out, and the centre too.", "The shares of the highest filled and the lowest empty state are means over any states that are degenerate with them. Those within 0.3 eV can differ, since a flatter band nearby can outweigh that state.", "The rest of the states lies in shells that aren't named, such as most elements' outer s, or in no orbital, as between the atoms. Most metals' empty p shells aren't projected on, so their neighbours' counts and shares take in part of that weight.", "The empty d shell of Cs isn't projected on, so the other atoms' shares take in part of that weight.", "These states are calculated without spin–orbit coupling, which would split Br 4p, Cs 5p, In 5p and Pb 6p.", "The remaining notes are on the crystal's structure and ground state.", "Without spin–orbit coupling, the gap in r²SCAN+rVV10 of a halide of Tl or Pb is typically about 10% too narrow.", "With spin–orbit coupling a gap in r²SCAN+rVV10 is usually too narrow, so it needn't be nearer the real one than the gap without."], "structure": {"cell": {"a": 9.425, "c": 25.006}, "sites": [["Cs", "9d", 0.5, 0, 0.5], ["Pb", "3a", 0, 0, 0], ["In", "9e", 0.5, 0, 0], ["Br", "6c", 0, 0, 0.2584], ["Br", "18h", 0.1534, 0.8466, 0.0696]], "relaxed_in": "r²SCAN+rVV10", "starting_structure": "a calculated one from the Alexandria database"}, "values": {"filled_shells": {"Cs 5p": {"electrons_per_atom": 6.0, "centre_eV": -7.78, "lower_mark_eV": -7.9, "upper_mark_eV": -7.7}, "Pb 6s": {"electrons_per_atom": 2.0, "centre_eV": -6.9, "lower_mark_eV": -7.8, "upper_mark_eV": -1.0}, "Pb 6p": {"electrons_per_atom": 1.4, "centre_eV": null, "lower_mark_eV": null, "upper_mark_eV": -2.6}, "In 5s": {"electrons_per_atom": 2.0, "centre_eV": -2.19, "lower_mark_eV": -3.9, "upper_mark_eV": -0.1}, "In 5p": {"electrons_per_atom": 0.8, "centre_eV": null, "lower_mark_eV": null, "upper_mark_eV": -1.9}, "Br 4p": {"electrons_per_atom": 5.5, "centre_eV": -2.05, "lower_mark_eV": -3.3, "upper_mark_eV": -1.0}}, "shares_within_0.3_eV_of_the_valence_band_top_percent": {"Br 4p": 52, "In 5s": 45, "the rest": 3}, "shares_within_0.3_eV_of_the_conduction_band_bottom_percent": {"In 5p": 48, "Pb 6p": 27, "Br 4p": 4, "the rest": 21}, "shares_of_the_highest_filled_state_percent": {"Br 4p": 54, "In 5s": 45, "the rest": 2}, "shares_of_the_lowest_empty_state_percent": {"In 5p": 48, "Pb 6p": 23, "Br 4p": 2, "the rest": 27}}, "ground_state": {"method": "r²SCAN+rVV10", "program": "our DFT code", "energy_above_hull_meV_per_atom": 89, "magnetic_order": "none"}, "notes_on_the_results": {"notes": ["Part of Pb 6p lies far down, among the s bands, which pull its lower mark down to −13.7 eV, and can pull its centre too, which comes out at −3.91 eV, so neither is given as a value.", "Part of In 5p lies far down, among the s bands, which pull its lower mark down to −14.3 eV, and can pull its centre too, which comes out at −3.98 eV, so neither is given as a value.", "The highest energy at which Cs 5p holds most of the states is −7.64 eV, and the next band begins 0.10 eV above that."]}, "run_times": {"this_property": ["Our DFT code, r²SCAN+rVV10 single point with density of states (15 atoms, 4×4×4 k-mesh, 7×7×7 k-mesh for the density of states): 47 s on 16 vCPUs (Intel Xeon)."]}}